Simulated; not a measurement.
{"formula": "AgAlGeO4", "space_group": "I-4", "property": "surface energy and band edges", "of": {"face": "(1 1 0)", "termination": "half a plane of AgAl, with O at 0.40 Å beneath it as cut"}, "method": {"name": "r²SCAN on a slab", "program": "dft"}, "notes": ["The cut leaves half of one plane on each side, and a face that ends in a whole plane can have very different values.", "The cut breaks 7.1 Ag–O (2.40 Å) and 7.1 Al–O (1.76 Å) bonds per nm², for the two new faces together.", "The slab is bare and stoichiometric. A learned potential (PET-OMat) chose its cut and starting positions, from which r²SCAN relaxed it, with its middle held.", "The remaining notes are on the crystal's structure and ground state.", "r²SCAN puts Cu's and Ag's filled d levels too high, so such a compound's gap is typically 0.8 to 1.5 eV too narrow, and can close."], "caution": "Some of these results are doubtful; see the notes after them.", "values": {"surface_energy_J_per_m2": null, "ionisation_energy_eV": null, "electron_affinity_eV": null}, "structure": {"cell": {"a": 5.059, "c": 7.82}, "sites": [["Ag", "2a", 0, 0, 0], ["Al", "2b", 0, 0, 0.5], ["Ge", "2c", 0, 0.5, 0.25], ["O", "8g", 0.1417, 0.2533, 0.3764]], "relaxed_in": "r²SCAN", "starting_structure": "a calculated one from the Alexandria database", "slab": {"atoms": 56, "thickness_A": 14.3, "surface_cell": {"a": 7.15, "b": 7.82, "gamma": 90.0}}}, "ground_state": {"method": "r²SCAN", "program": "dft", "energy_above_hull_meV_per_atom": 63, "magnetic_order": "none"}, "notes_on_the_results": {"notes": ["More than 3.5 Å below the face, neighbouring atoms move 0.5 Å against each other as the slab relaxes, so it may no longer be a piece of this crystal. So its figures are unreliable, and none is given as a value."], "on_the_method": {"known_error": "None applies, since it gives no value."}}, "run_times": {"this_property": ["The learned potential PET-OMat, first guess at the structure, which DFT may not use (7 atoms): 7 s on 4 vCPUs (AMD EPYC).", "The learned potential PET-OMat, screening and relaxations of candidate slabs, 5 runs (at most 128 atoms): from 1.7 min (1 face) to 10 min (13 faces) on 16 vCPUs (AMD EPYC), summing to 19 min.", "r²SCAN single point, 16 runs: from 10 s (28 atoms, 16 k-points, cell with vacuum) to 3.0 min (77 atoms, 55 k-points, cell with vacuum) on 16 vCPUs, summing to 13 min.", "r²SCAN single point, 10 runs: from 10 s (7 atoms, 120 k-points) to 54 s (35 atoms, 12 k-points, cell with vacuum) on 4 vCPUs (Intel Xeon), summing to 3.7 min.", "r²SCAN relaxation in a fixed cell, 7 runs (cell with vacuum): from 23 s (56 atoms, 9 k-points, 7 steps) to 62 s (42 atoms, 16 k-points, 6 steps) on 16 vCPUs, summing to 4.5 min.", "r²SCAN single point with band energies, 3 runs (cell with vacuum): from 41 s (49 atoms, 12 k-points, bands at 22 k-points) to 2.2 min (42 atoms, 16 k-points, bands at 38 k-points) on 16 vCPUs, summing to 3.9 min.", "r²SCAN single point with band energies, 2 runs (7 atoms, bands at 1 k-point): 8 s (4×4×4 k-mesh) and 11 s (5×5×5 k-mesh) on 4 vCPUs (Intel Xeon).", "HSE06 single point with band energies (7 atoms, 5×5×5 k-mesh, bands at 2 k-points): 16 s on 16 vCPUs (Intel Xeon).", "HSE06 single point, 3 runs (cell with vacuum): from 26 s (28 atoms, 9 k-points) to 45 s (35 atoms, 6 k-points) on 16 vCPUs, summing to 1.7 min.", "Together these used 12 vCPU-hours.", "These runs were for 7 cuts of its faces together."]}}